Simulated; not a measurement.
{"formula": "FrNiGaF6", "space_group": "Imma", "property": "orbital make-up of the electronic states", "method": {"name": "r²SCAN+U (U = 2.4 eV on Ni), with Löwdin's projections of the states", "program": "our DFT code", "known_error": "In our tests on eleven compounds of Cr to Ni, VASP's U, which acts on other orbitals than our DFT code's, gave the d states 1 to 9 points more of the valence edge, in one made the lowest empty state another band's, and moved the d states' centre up by up to 0.4 eV and the anion's p down by up to 0.6 in the five where those were compared, while another choice of orbitals often changes a share by 10 to 60% of itself."}, "notes": ["Our DFT code projects the states on free atoms' orbitals, made orthogonal by Löwdin's method, and our own script averages over energy, so counts and shares are approximate.", "A shell's centre is the mean energy of the middle 80% of its filled states, over all its element's atoms, and its marks are the means around their 10% and 90% points. Its count includes its share of the bonds, so a formally empty shell has one too.", "What a shell has below the lowest energy that is counted, as in the 2s bands of N, O and F, is left out, so its count can be short.", "Energies are from the valence-band top, and states are counted down to −12 eV, or −17 for Ga 4s. A shell may have gaps between its marks, so its centre is a mean and needn't be a level. Weight in a distant band can pull a mark far out, and the centre too.", "The U lowers the filled states of the shell that it acts on and raises the empty ones, so these figures depend on its size.", "The shares of the highest filled and the lowest empty state are means over any states that are degenerate with them. Those within 0.3 eV can differ, since a flatter band nearby can outweigh that state.", "The rest of the states lies in shells that aren't named, such as most elements' outer s, or in no orbital, as between the atoms. At the lowest empty state it is so large that the named shells are a poor description. Most metals' empty p shells aren't projected on, so their neighbours' counts and shares take in part of that weight.", "The values leave out spin–orbit coupling.", "The remaining notes are on the crystal's structure and ground state.", "Nearly all the compounds of Fr from which the hull is built are copies of like elements' compounds, so a missing competing phase is likelier than usual.", "In our tests on five chlorides and bromides, the gap in r²SCAN with a U was up to 1.5 eV too narrow. We have tested no fluoride, whose gap may be several eV too narrow.", "r²SCAN+U can choose the wrong magnetic order, or give one to a crystal that really has none."], "structure": {"cell": {"a": 7.288, "b": 7.301, "c": 10.297}, "sites": [["Fr", "4e", 0, 0.25, 0.6225], ["Ni", "4c", 0.25, 0.25, 0.25], ["Ga", "4a", 0, 0, 0], ["F", "4e", 0, 0.25, 0.3239], ["F", "4e", 0, 0.25, 0.9399], ["F", "16j", 0.1839, 0.05, 0.1221]], "relaxed_in": "r²SCAN+U (U = 2.4 eV on Ni)", "starting_structure": "a guess, made by putting other elements into another crystal's structure, with its cell estimated from like compounds, by learned potentials and a fit to DFT's volumes"}, "values": {"filled_shells": {"Ni 3d": {"electrons_per_atom": 8.1, "centre_eV": -1.64, "lower_mark_eV": -4.6, "upper_mark_eV": -0.2}, "Ga 4s": {"electrons_per_atom": 0.4, "centre_eV": -6.96, "lower_mark_eV": -7.5, "upper_mark_eV": -4.9}, "Ga 4p": {"electrons_per_atom": 0.6, "centre_eV": -4.91, "lower_mark_eV": -6.0, "upper_mark_eV": -3.2}, "F 2p": {"electrons_per_atom": 5.7, "centre_eV": -3.24, "lower_mark_eV": -5.4, "upper_mark_eV": -1.6}}, "shares_within_0.3_eV_of_the_valence_band_top_percent": {"Ni 3d": 67, "F 2p": 32, "the rest": 1}, "shares_within_0.3_eV_of_the_conduction_band_bottom_percent": {"Ni 3d": 82, "F 2p": 6, "Ga 4s": 4, "Ga 4p": 1, "the rest": 7}, "shares_of_the_highest_filled_state_percent": {"Ni 3d": 59, "F 2p": 39, "the rest": 2}, "shares_of_the_lowest_empty_state_percent": {"Ga 4s": 20, "Ni 3d": 7, "F 2p": 5, "the rest": 68}}, "ground_state": {"method": "r²SCAN+U", "program": "our DFT code", "energy_above_hull_meV_per_atom": 0, "magnetic_order": "antiferromagnetic"}, "run_times": {"this_property": ["Our DFT code, r²SCAN+U single point with density of states (18 atoms, 5×5×5 k-mesh, 10×10×10 k-mesh for the density of states, spin-polarised): 65 s on 16 vCPUs (AMD EPYC)."]}}